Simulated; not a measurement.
{"formula": "Zr4CoBi", "space_group": "P2_1/m", "property": "Bader charges", "method": {"name": "r²SCAN, with Bader's analysis of the density", "program": "our DFT code", "known_error": "In our tests on over 100 crystals, our DFT code's and VASP's mean charges of an element differed by 0.01 e in the median, and by about 0.3 e at most, in perchlorates, where our DFT code's match a calculation with all the electrons."}, "notes": ["Sites are numbered by element in the order of the structure's list, and are given only where an element's atoms differ by 0.05 e or more.", "A Bader charge is not an oxidation state: in a salt it's usually smaller, and in an alloy it also counts how the atoms share the space.", "Our own script averages the atoms' charges, and gives any maximum of the density on a bond between two like atoms of a non-metal or metalloid to those atoms.", "Electrons between the atoms, as in an electride, count as an atom's unless the density has a maximum there.", "The values leave out spin–orbit coupling.", "The remaining notes are on the crystal's structure and ground state.", "r²SCAN puts the magnetic metals Cr, Fe and Co too low in energy beside many of their compounds, so one that has been made can seem unstable, most of all where that element is among its competing phases."], "values": {"mean_charges_e": {"Zr": 0.95, "Co": -2.23, "Bi": -1.57}, "charges_of_unlike_sites_e": {"Zr1": 0.98, "Zr2": 1.01, "Zr3": 0.91}, "mean_basin_volumes_Å3": {"Zr": 18.8, "Co": 21.9, "Bi": 35.9}}, "structure": {"cell": {"a": 5.665, "b": 6.173, "c": 7.667, "beta": 97.21}, "sites": [["Zr", "2e", 0.1031, 0.25, 0.0525], ["Zr", "2e", 0.8591, 0.25, 0.6616], ["Zr", "4f", 0.3797, 0.5041, 0.79], ["Co", "2e", 0.6749, 0.25, 0.9505], ["Bi", "2e", 0.2802, 0.25, 0.4395]], "relaxed_in": "r²SCAN", "starting_structure": "a calculated one from the Alexandria database"}, "ground_state": {"method": "r²SCAN", "program": "our DFT code", "energy_above_hull_meV_per_atom": 80, "magnetic_order": "none"}, "run_times": {"this_property": ["Our DFT code, r²SCAN single point with Bader charges (12 atoms, 350 k-points): 38 s on 16 vCPUs (Intel Xeon)."]}}